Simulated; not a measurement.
{"fragment": "SiH2N(C(CH3)(NCH3))(CH3)", "formula": "SiC4H11N2", "face": "CoSi₂(110)", "about": "Part of a network of reactions for the thermal atomic layer deposition of CoSi2 on itself. The slab was cut from the crystal at rev-vdW-DF2's lattice (a = 5.349 Å), and is 7.6 Å thick, with its lowest 60% of atoms held and Co and Si outermost. In rev-vdW-DF2 its surface energy is 16% above that of the lowest face that was tried, (111), at chemical potentials midway between those of the film's equilibria with its two neighbouring solids. In rev-vdW-DF2's tests of this slab with Cl, CO and an adatom, a finer k-mesh than the energies' moved an energy of adsorption by up to 0.03 eV (1.8%), a wider cell (where the site was the same) by 0.02 eV (1.3%), and more held layers by 0.03 eV (1.8%), where the percentages are of those energies' mean size.", "method": "Plane-wave PAW DFT. rev-vdW-DF2 made the structures and vibrations, from starts that learned potentials proposed, and r²SCAN+rVV10, optB88-vdW and RPBE are single points on those structures. optB88-vdW is close kin to rev-vdW-DF2, so their agreement shows little, and RPBE has no dispersion, so it binds large fragments too weakly. A star marks what is adsorbed. Each fragment is alone in its cell on a clean face, where a film that grows is crowded and rough. Energies are electronic, with no zero-point energy unless they say so. The slab is Co30Si60, with its lowest 54 atoms held, in a cell of 1.21 nm² by 25 Å, with a dipole correction. Its k-mesh is 2×2 shifted for structures and 3×3 shifted for energies, which are extrapolated from a Gaussian smearing of 0.2 eV. Each energy had a search for lower electronic states. rev-vdW-DF2's also tested for a magnet, and the other methods have spin only where it found one. Free molecules and solids were relaxed in rev-vdW-DF2 too, in cells and meshes of their own, and each method has one cutoff for them and the slab. Atoms count as bonded within 1.22 times the sum of their covalent radii plus 0.1 Å, and hollows of different stacking aren't told apart. Wavenumbers are with the slab held still, so by the reduced mass the stretch of a bond to one of its atoms is too low, by up to about half where that atom is much the lighter.", "search": "The learned potential PET-MAD relaxed 112 starts, which were made by docking it at random sites. It then tried 96 changes to the lowest. Another learned potential relaxed 144 more starts. DFT relaxed 5 of the proposed structures.", "known_errors": ["Against 9 binding energies of H, O and small molecules on Ru, Rh and Ir, derived from measurements, the mean absolute error was 0.33 eV (29% of the mean size) in rev-vdW-DF2, 0.49 (43%) in r²SCAN+rVV10, 0.33 (29%) in optB88-vdW and 0.29 (25%) in RPBE. In rev-vdW-DF2, all of them were too strong. RPBE's error is mostly that of NH₃ and two alkanes, which it binds too weakly or not at all. In rev-vdW-DF2, 7 differences between them of over 0.2 eV (0.61 on average) were 25% off, and 100% had the right sign. So rev-vdW-DF2 missed our pass mark (0.2 eV and 25%, with differences under 50% off and 85% right in sign). Trends between faces are barely tested. No measured case had a halogen, a precursor or a large ligand, or was on Mo or a compound.", "A random 75 early fragments were searched again, about three times as hard and from another seed. In rev-vdW-DF2 that found a state over 0.1 eV lower (3% of a mean formation energy) in 6 of them, by at most 0.8 eV. The larger ones among them had had about 50 to 65 starts on PET-MAD, where later ones have 112."], "first_starts_that_became_something_else_on_PET-MAD": {"SiHN(C(CH3)(NCH3))(CH3)* + H*": 8, "[CH3][N]1[SiH]2[N]([CH3])[C]12[CH3]* + H*": 2, "SiN(C(CH3)(NCH3))(CH3)* + 2 H*": 2, "[CH3][N]1[SiH2]2[N]([CH3])[C]12[CH3]*": 1}, "formation_energy_eV": {"reaction": "4 CH4(g) + 2 NH3(g) + SiH4(g) → SiH2N(C(CH3)(NCH3))(CH3)* + 7.5 H2(g)", "rev-vdW-DF2": 2.08, "r²SCAN+rVV10": 2.34, "optB88-vdW": 2.01, "RPBE": 4.75, "range": "2.74 eV, 98% of their mean size (0.33 eV without RPBE)", "signs": "agree"}, "in_rev-vdW-DF2": {"bonded": "N to 1 Si; C to 1 Si; Si to 1 Co and 1 Si; H to 1 Co", "bonds_to_the_slab_Å": {"N5–Si(s)": [1.75], "C6–Si(s)": [2.02], "Si16–Co(s)": [2.25], "Si16–Si(s)": [2.37], "H17–Co(s)": [1.58]}, "own_bonds_Å": {"C1–N5": 1.46, "N5–C6": 1.46, "C6–C7": 1.53, "C6–N11": 1.48, "N11–C12": 1.46, "N11–Si16": 1.71, "Si16–H17": 1.7, "Si16–H18": 1.49}, "bader_charge_e": -1.09, "bader_charges_e": {"C1": 0.33, "N5": -1.4, "C6": 0.12, "C7": 0.01, "N11": -1.44, "C12": 0.34, "Si16": 1.97}, "work_function_eV": {"clean": 5.09, "with_it": 4.31}, "d_band_centre_of_the_bonded_atoms_when_clean_eV": -1.17, "largest_move_of_a_slab_atom_Å": 0.37, "poses_and_their_eV_above_it_on_the_structures_mesh": [["N to 1 Si; C to 1 Si; Si to 1 Co and 1 Si; H to 1 Co", 0.0], ["N to 1 Si; C to 1 Si; Si to 1 Co and 1 Si; H to 1 Co", 0.03], ["N to 1 Si; Si to 1 Co and 1 Si; H to 1 Co", 0.14], ["N to 1 Co and 1 Si; Si to 1 Co and 1 Si", 0.16], ["N to 1 Co and 1 Si; C to 1 Co; Si to 1 Co and 1 Si; H to 1 Co", 0.52]], "structure_Å": "C1 0.00 0.00 2.62; H2 0.15 -0.47 3.61; H3 -1.03 -0.22 2.30; H4 0.09 1.09 2.74; N5 0.93 -0.52 1.62; C6 2.35 -0.52 1.90; C7 2.79 0.62 2.83; H8 3.89 0.64 2.89; H9 2.44 1.59 2.46; H10 2.40 0.47 3.86; N11 2.80 -1.81 2.47; C12 1.94 -2.46 3.46; H13 1.78 -1.82 4.34; H14 2.42 -3.39 3.79; H15 0.96 -2.72 3.02; Si16 4.22 -2.56 1.91; H17 5.37 -1.32 1.65; H18 4.84 -3.32 3.03; Si(s) 0.41 -1.00 0.01; Si(s) 3.19 -0.22 0.09; Co(s) 5.13 -1.56 0.10; Si(s) 4.39 -3.90 -0.04"}, "run_times": ["a search for a fragment's poses with the learned potential PET-MAD (108 atoms): 1,464 s on 16 vCPUs (Intel Xeon).", "relaxations with a learned potential, and not DFT (108 atoms): 57 s on one shared H100.", "rev-vdW-DF2 relaxation of a slab, 6 runs (90 to 108 atoms): 25 to 214 s each on 16 vCPUs (AMD EPYC).", "rev-vdW-DF2 single point on a slab, with a search for lower electronic states, 3 runs (90 to 108 atoms): 59 to 470 s each on 16 vCPUs (AMD EPYC, Intel Xeon).", "r²SCAN+rVV10 single point on a slab, with a search for lower electronic states, 2 runs (90 to 108 atoms): 132 to 177 s each on 16 vCPUs (AMD EPYC).", "optB88-vdW single point on a slab, with a search for lower electronic states, 2 runs (90 to 108 atoms): 53 to 154 s each on 16 vCPUs (AMD EPYC, Intel Xeon).", "RPBE single point on a slab, with a search for lower electronic states, 2 runs (90 to 108 atoms): 38 to 63 s each on 16 vCPUs (AMD EPYC).", "rev-vdW-DF2 force constants of an adsorbate by finite differences in the DFT code, 3 runs (108 atoms): 996 to 2,067 s each on 16 vCPUs (Intel Xeon)."]}